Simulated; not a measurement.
{"formula": "C32H32ClN4O4Ru2", "space_group": "I-4", "property": "electric field gradients and quadrupole couplings", "method": {"name": "r²SCAN+rVV10", "program": "dft", "known_error": "In our tests on 74 crystals, none a known magnet or with a U, 83 quadrupole couplings lay typically 10% from the measured ones, but small ones can be far off, and in four salts with nearly degenerate d orbitals Fe's Mössbauer splittings were mostly 1.6 to 3 times too large."}, "notes": ["The gradients are for atoms at rest. Vzz is the tensor's principal value of largest size. A coupling is the size of eQVzz/h, for the isotope's tabulated quadrupole moment Q (Stone, IAEA, INDC(NDS)-0833, 2021). A site's number counts its element's sites in the structure's order.", "The gradients are those of the magnetic state, whose order, uneven filling of the orbitals or slight distortion can give a site a gradient or an asymmetry that the structure's symmetry forbids. Where it makes a site's atoms differ, the largest is given. An NQR line leaves out the hyperfine field of that order, which would split it.", "Our tests had no ²H, and no ¹⁴N in a molecule. Where water or a CH₃, NH₃ or NH₄ group turns, a measured coupling is an average, and can be far smaller.", "The remaining notes are on the crystal's structure and ground state.", "Without a U, the gap in r²SCAN+rVV10 of a compound with moments on an open d shell can be several times too narrow.", "r²SCAN+rVV10 can choose the wrong magnetic order, or give one to a crystal that really has none."], "caution": "The crystal's structure or ground state is in some doubt; see the notes after the results.", "values": {"sites": {"N": {"Vzz_1e21_V_per_m2": 3.77, "asymmetry": 0.19, "isotope": "14N", "quadrupole_coupling_size_MHz": 1.86, "highest_NQR_line_MHz": 1.49}, "H1": {"Vzz_1e21_V_per_m2": 2.91, "asymmetry": 0.06, "isotope": "2H", "quadrupole_coupling_size_MHz": 0.201, "highest_NQR_line_MHz": 0.154}, "H2": {"Vzz_1e21_V_per_m2": 2.92, "asymmetry": 0.07, "isotope": "2H", "quadrupole_coupling_size_MHz": 0.202, "highest_NQR_line_MHz": 0.155}, "H3": {"Vzz_1e21_V_per_m2": 2.9, "asymmetry": 0.08, "isotope": "2H", "quadrupole_coupling_size_MHz": 0.2, "highest_NQR_line_MHz": 0.154}, "H4": {"Vzz_1e21_V_per_m2": 3.7, "asymmetry": 0.1, "isotope": "2H", "quadrupole_coupling_size_MHz": 0.256, "highest_NQR_line_MHz": 0.198}, "H5": {"Vzz_1e21_V_per_m2": 2.76, "asymmetry": 0.05, "isotope": "2H", "quadrupole_coupling_size_MHz": 0.191, "highest_NQR_line_MHz": 0.145}, "H6": {"Vzz_1e21_V_per_m2": 2.82, "asymmetry": 0.06, "isotope": "2H", "quadrupole_coupling_size_MHz": 0.195, "highest_NQR_line_MHz": 0.149}, "H7": {"Vzz_1e21_V_per_m2": 2.72, "asymmetry": 0.03, "isotope": "2H", "quadrupole_coupling_size_MHz": 0.188, "highest_NQR_line_MHz": 0.143}, "H8": {"Vzz_1e21_V_per_m2": 2.81, "asymmetry": 0.04, "isotope": "2H", "quadrupole_coupling_size_MHz": 0.194, "highest_NQR_line_MHz": 0.147}, "Ru": {"Vzz_1e21_V_per_m2": -14.3, "asymmetry": 0.21, "isotope": "101Ru", "quadrupole_coupling_size_MHz": 159, "highest_NQR_line_MHz": 47.3}, "C1": {"Vzz_1e21_V_per_m2": 3.15, "asymmetry": 0.13}, "C2": {"Vzz_1e21_V_per_m2": 2.74, "asymmetry": 0.21}, "C3": {"Vzz_1e21_V_per_m2": 2.9, "asymmetry": 0.69}, "C4": {"Vzz_1e21_V_per_m2": 2.81, "asymmetry": 0.16}, "C5": {"Vzz_1e21_V_per_m2": 1.87, "asymmetry": 0.75}, "C6": {"Vzz_1e21_V_per_m2": 2.88, "asymmetry": 0.11}, "C7": {"Vzz_1e21_V_per_m2": 0.8, "asymmetry": 0.41}, "C8": {"Vzz_1e21_V_per_m2": 2.92, "asymmetry": 0.26}, "O": {"Vzz_1e21_V_per_m2": 10.8, "asymmetry": 0.54, "isotope": "17O", "quadrupole_coupling_size_MHz": 6.68, "highest_NQR_line_MHz": 1.91}, "Cl": {"Vzz_1e21_V_per_m2": 11.4, "asymmetry": 0.0, "Vzz_axis": "along c (towards a neighbouring Ru)", "isotope": "35Cl", "quadrupole_coupling_size_MHz": 22.6, "highest_NQR_line_MHz": 11.3}}}, "structure": {"cell": {"a": 13.975, "c": 7.362}, "sites": [["N", "8g", 0.0564, 0.1345, 0.3543], ["H", "8g", -0.0084, 0.7656, 0.9775], ["H", "8g", -0.0061, 0.5882, -0.0578], ["H", "8g", 0.0026, 0.3505, 0.5526], ["H", "8g", 0.0769, 0.1718, 0.243], ["H", "8g", 0.1223, 0.7541, 0.5969], ["H", "8g", 0.1402, 0.8531, 1.0309], ["H", "8g", 0.1487, 0.697, 0.3889], ["H", "8g", 0.1474, 0.3103, 0.9032], ["Ru", "4e", 0, 0, 0.3448], ["C", "8g", 0.0585, 0.7264, 0.9827], ["C", "8g", 0.06, 0.6277, -0.0391], ["C", "8g", 0.0779, 0.1749, 0.5092], ["C", "8g", 0.0796, 0.353, 0.5364], ["C", "8g", 0.1301, 0.2678, 0.5141], ["C", "8g", 0.1433, 0.7765, 1.0075], ["C", "8g", 0.1773, 0.7141, 0.5239], ["C", "8g", 0.2299, 0.2684, 0.4928], ["O", "8g", 0.0568, 0.1345, 0.6606], ["Cl", "2a", 0, 0, 0]], "relaxed_in": "r²SCAN+rVV10", "starting_structure": "a measured one from the Crystallography Open Database"}, "ground_state": {"method": "r²SCAN+rVV10", "program": "dft", "energy_above_hull_meV_per_atom": 165, "magnetic_order": "antiferromagnetic"}, "notes_on_the_results": {"notes": ["By Löwdin's projections, Cl's p orbital along the axis of Vzz holds 1.74 electrons, and the two across it 1.93 each on average. These counts move charge from anions to cations, so they compare only between sites with like neighbours, and to about 0.03 electron. In our tests an imbalance of under 0.2 electron followed the gradient poorly.", "The remaining notes are on the crystal's structure and ground state.", "The ground state leaves out spin–orbit coupling, which is strong on Ru, and can change or remove the moments, and with them the order and any gap."]}, "run_times": {"this_property": ["r²SCAN+rVV10 single point with electric field gradients (150 atoms, 48 k-points, spin-polarised): 21 min on 16 vCPUs (AMD EPYC).", "r²SCAN+rVV10 single point (150 atoms, 48 k-points, spin-polarised): 26 min on 16 vCPUs (AMD EPYC).", "Together these used 12 vCPU-hours."]}}